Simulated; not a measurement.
{"formula": "ZnS", "space_group": "P6_3mc", "property": "point defect", "of": {"defect": "Al on Zn's site", "site": ["Zn", "2a", 0, 0, 0]}, "method": {"name": "r²SCAN supercell at one k-point, searched from several starting structures in PBEsol, corrected for its size, and set against HSE06's band edges, with the energies of the states that are stable or nearly so from a larger supercell of 112 atoms", "program": "VASP 6.6.1, with our DFT code for the band edges and the permittivity, and pydefect 0.10.1 for the correction", "known_error": "Twenty donors' levels were 0.15 eV from measured ones on average, but the seven deeper than 0.1 eV were 0.4 off and the worst 1.4; formation energies were 0.5 eV off for Schottky and Frenkel pairs, nearly all in halides, and a like calculation of neutral oxygen vacancies was 0.8 eV off; those tests had no larger supercell."}, "notes": ["Only the nearest neighbours are listed, so longer bonds may be left out. An element's sites are numbered in the order in which the structure lists them. HSE06 often makes so wide a gap too narrow, by a few tenths of an eV or, in the widest, by over 2 eV, so levels may lie further from one edge or both than is given, and one just inside the true gap may be missed. The edges' error also passes into the formation energies of charged states, and of those with a shallow or localised carrier.", "The remaining notes are on the crystal's structure and ground state.", "The gap in r²SCAN is typically 20 to 30% too narrow, by our tests."], "caution": "Some of these results are doubtful; see the notes after them.", "structure": {"cell": {"a": 3.809, "c": 12.466}, "sites": [["Zn", "2a", 0, 0, 0], ["Zn", "2b", "1/3", "2/3", 0.2499], ["S", "2a", 0, 0, 0.1871], ["S", "2b", "1/3", "2/3", 0.4375]], "relaxed_in": "r²SCAN", "starting_structure": "a measured one from the Crystallography Open Database"}, "values": {"host_band_gap_eV": 3.4, "stable_charges": [1, 0], "transition_levels": [{"charges": "+1/0", "above_valence_band_eV": 3.37, "below_conduction_band_eV": 0.04, "kind": "shallow donor"}], "formation_energy_with_fermi_level_at_valence_band_top_eV": {"+1": -2.0, "0": 1.37, "-1": 5.17}, "formation_energy_with_fermi_level_in_mid_gap_eV": -0.29, "growth_for_these_energies": {"favours_the_defect": "most", "chemical_potentials_from_elements_at_0_K_eV": {"Al": -0.29, "Zn": 0.0}, "in_equilibrium_with": ["elemental Zn", "solid ZnAl₂S₄ from the Materials Project"]}}, "measured": ["Measured on ZnS (phase not stated): defect level below the conduction band 180 meV, or 0.18 eV (for Al, donor).", "Measured on ZnS (phase not stated): defect level below the conduction band 100 meV (for Al, donor).", "Measured on ZnS (phase not stated): defect level below the conduction band 0.1 eV (for Al, donor, Al on Zn site).", "Measured on ZnS (phase not stated): defect level below the conduction band 0.1 eV (for Al, donor, approximate)."], "ground_state": {"method": "r²SCAN", "program": "our DFT code", "energy_above_hull_meV_per_atom": 0, "magnetic_order": "none"}, "notes_on_the_results": {"notes": ["Charges from +1 to −1 were calculated, in a supercell of 56 atoms whose images lie 10.1 Å apart. There, at one mean-value k-point, away from Γ, VASP relaxed 21 defect structures with PBEsol, and then, with r²SCAN, the best at each charge that the defect held. A relaxation stops, often at its first step in the second functional, once it is predicted to gain under 4 meV more in the first or 8 meV in the second, and that gain is counted. One that runs out of steps may have up to 50 meV left. The size correction (after Kumagai and Oba) uses a static permittivity of 8.4 to 8.6 by axis. Each of two sites of Zn had its own search through the charges. The numbers here are for the site Zn1, on which the defect costs least in r²SCAN, to within 0.05 eV, at a charge of +1.", "Aligned by the mean electrostatic potential, HSE06's valence-band top lies 0.46 eV below r²SCAN's, and its conduction-band bottom 0.20 eV above r²SCAN's, whose gap is 2.74 eV with the supercell's settings. Unless it is said below, a deep level stays put while those edges move, so its depth changes by that edge's shift.", "With r²SCAN, VASP also relaxed the states that are stable or nearly so in a larger supercell, of 112 atoms whose images lie 13.2 Å apart, and corrected them likewise. That changed their energies by 0.00 eV at +1. The results include those changes, while the structures and any other state's energy are the first cell's. Counting from the valence-band top, the first cell alone gave (+1/0) shallow, about 0.039 eV from the conduction-band bottom by a hydrogen-like model.", "The level (+1/0) is shallow: no deeper state of its electron was found by a search that began in PBEsol, and a hydrogen-like model with a calculated band mass of 0.2 free-electron masses binds it by roughly 0.039 eV. No negative state was found to be stable in the gap (though the crossing (+1/−1) lies only 0.18 eV inside the conduction band).", "At a charge of +1, it has 4 S at 2.27 Å, where Zn had 4 S at 2.33 Å.", "At a charge of −1 it or the atoms near it can rearrange, but the best such structure that was found misses being stable by 0.39 eV where it comes nearest: it has 4 S at 2.33 to 2.53 Å and 2 Zn at 2.59 to 2.80 Å, where Zn had 4 S at 2.33 Å, and lies 0.5 Å off the site, and one Zn atom has moved 0.9 Å towards the defect's site.", "The levels on the other site are only for information, and are from r²SCAN's energies in the first supercell, counted from HSE06's valence-band top. On Zn2 it costs 0.02 eV more in mid-gap, and has (+1/0) shallow, about 0.039 eV from the conduction-band bottom by a hydrogen-like model.", "With the Fermi level less than 2.00 eV above the valence-band top its energy is below zero, so it would form until it had pushed the Fermi level back.", "Another form of this crystal is 1 meV per atom lower, so this one may be unstable to a distortion that this supercell can't hold."]}, "run_times": {"this_property": ["Our DFT code, r²SCAN single point (8 atoms, 72 k-points): 7 s on 4 vCPUs (AMD EPYC).", "Our DFT code, HSE06 single point (8 atoms, 72 k-points): 16 s on 16 vCPUs (AMD EPYC).", "Our DFT code, r²SCAN single point with band energies (8 atoms, 192 k-points, bands at 4 k-points): 6 s on 4 vCPUs (AMD EPYC).", "Our DFT code, r²SCAN DFPT Γ-point phonons, permittivity and Born charges with their ground state (8 atoms, 147 k-points, further k-points of its own for the field's response): 23 s on 16 vCPUs (AMD EPYC).", "pydefect, finite-size charge corrections, 26 runs: 2 to 4 s each on 4 vCPUs (AMD EPYC), summing to 64 s.", "Its runs, timed or not, include those on the perfect crystal, and any on an element, but not those behind its hull of competing phases."]}}